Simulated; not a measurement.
{"case": "Pt in place of Ni at the interface of NiSi(100) on Si(111)", "method": "The results below are calculated by density functional theory, and not measured. Each follows the name of its functional. The learned potential PET-MAD relaxed 161 starting structures. From its lowest and displacements of the best, r²SCAN in our DFT code (PAW, 500 eV, Gaussian smearing of 0.1 eV) relaxed 15 to 0.02 eV/Å on a shifted 3×2 k-mesh, and gave the listed sites' values on 6×4. The slab has a dipole correction. Its two ends are held, at the distance that PET-MAD's relaxation or else the clean cell gave, unless r²SCAN's stress across it was over 0.3 GPa and so reset that. HSE06, also in our DFT code, ran on the whole cell at r²SCAN's structures. Its value is its difference from r²SCAN on 3×2, added to r²SCAN's. Taking that on 2×1 instead moves the energies and shifts that are given by up to 0.02 eV. For 2 of HSE06's sites our DFT code warned that a state with a gap or unpaired electrons might lie lower, which wasn't pursued. Band edges are the bulk crystal's in the same functional, placed in the cell by the potential at its atoms. For the lower density, only each region's lowest site, and any undistorted rival of a distorted one, were relaxed again by r²SCAN in a wider cell, with spin where they had it and values on 3×3. The meshes leave a change of under about 0.03 eV between the densities unresolved. A site has spin only where a moment is given. Nothing has spin–orbit coupling.", "check_against_measurements": "This method failed its check against measurements: r²SCAN missed 14 segregation and partition energies at silicides and germanides by 0.46 eV (root mean square), against 0.28 eV for guessing zero, though nearly all of those rest on one study each and about half weren't at equilibrium. Its shifts at the lowest site missed 22 measured changes in the effective barrier, mostly at unknown densities of dopant, by 0.26 eV, against 0.29 eV for guessing no change, and had the right sign for only 11 of the 15 that were 0.1 eV or more. No measurement tested the segregation energy from the semiconductor's interior, which site is lowest, the barriers themselves, or any value in HSE06 or at the lower density.", "numerical_checks": "In 24 cases at contacts, r²SCAN single points in VASP came within 0.08 eV of our DFT code's for one segregation energy each and any shift, and a finer k-mesh moved those by up to 0.04 eV. A longer search found no lower site for that energy but for a form of Se in Si that only a dense sheet can take. A slab thinner by a fifth moved four dopants' energies at one contact by up to 0.07 eV from the semiconductor's interior and 0.13 eV from the metal's.", "limits": "This is one ordered interface at 0 K, with one dopant atom in each cell. It has no steps, dislocations, vacancies, clusters or second phases, which can dominate a real sample, and nothing tests whether so much of the dopant would dissolve.", "interface": "Calculated figures here are r²SCAN's, unless another method is named. NiSi (MnP type, space group Pnma, with a = 5.11, b = 3.35 and c = 5.57 Å before straining) is laid with its (100) face on Si(111), and its [0 0 1] direction along the semiconductor's [1 −1 0]. The semiconductor has r²SCAN's own lattice, and the contact is strained to fit it, by +3.7% along that direction and −0.4% across it. That leaves it under a mean tension of 3.4 GPa, which a relaxed film lacks. That stress lowers a dopant's energy inside the contact by about 0.11 eV for each 5 Å³ that it adds, and does the opposite for one that shrinks the crystal. This orientation was picked because it fits a small cell, and needn't be the one in which a real film grows. The Si ends in a plane of 4 Si (a whole one has 6). The next plane has 6 Ni, and the one over it 4 Si. The bonds from the semiconductor to the contact, up to 1.2 times the sum of the covalent radii, are 22 Si–Ni of 2.15 to 2.81 Å and 8 Si–Si of 2.48 to 2.66 Å. The slab has 29 Å of the semiconductor under 15 Å of the contact. The contact's far face is held on the strained crystal's sites, and is bare. Hydrogen closes every bond of the semiconductor's far face. The learned potential PET-MAD searched over where each crystal ends and how the two lie, with single atoms of Ni and Si added or removed, and r²SCAN relaxed 10 of its lowest structures. The lowest of those was taken. Short anneals with that potential then found no lower arrangement of the same atoms. The search may have missed a lower structure, and kept only abrupt ones, so any mixing or further reaction of the two crystals is left out. The structure wasn't compared with a measured one.", "definitions": "The segregation energy is that of the cell with Pt on the lowest site found at the interface, less that with it on the lowest found in one side's interior, both in place of Ni. It is negative where the dopant prefers the interface, which reaches from about 2.2 Å under the boundary to 3.5 Å over it. The boundary is the height at which Si, below, meets NiSi. The energies in sites count from that lowest site at the interface. Every cell is neutral and has one dopant, so in an interior too the dopants form a sheet. Its carriers can pass to the other side, 1 to 2 nm away, so that reference isn't a bulk crystal's at a set Fermi level. The shift is the doped cell's barrier for electrons less the clean cell's, from the electrostatic potential at the deep atoms of each side, so that it includes any band bending in the first 1 to 2 nm. The barrier for holes changes by as much the other way. A barrier lies between the Fermi level and a band edge of bulk Si, and is negative where the Fermi level is in that band. Pt was also tried in place of Si or as an interstitial, with DFT only where the potential put that near the lowest. Sites that replace different atoms are compared at the chemical potentials that the crystals Si and NiSi set.", "warnings": ["In r²SCAN the fit leaves NiSi under a mean tension of 3.4 GPa, which can move a misfitting dopant's energy there by tenths of an eV from a relaxed film's."], "dopant_density_in_1e14_per_cm2": 1.3, "segregation_energy_eV": {"from the interior of NiSi": {"r2SCAN": -0.67, "HSE06": -0.62}}, "electron_barrier_shift_eV": {"r2SCAN": 0.0, "HSE06": 0.02}, "lowest_site_at_the_interface": {"relaxed_in": "r2SCAN", "place": "the first atomic layer of NiSi", "sort": "in place of Ni", "height_over_the_boundary_A": 0.2, "neighbours": "6 Si at 2.43 to 2.57 Å and 3 Ni at 2.77 to 2.83 Å", "replaces_atom": 123}, "barriers_eV": {"r2SCAN": {"clean": {"for electrons": 0.28, "for holes": 0.49}, "doped": {"for electrons": 0.28, "for holes": 0.49}}, "HSE06": {"clean": {"for electrons": 0.46, "for holes": 0.69}, "doped": {"for electrons": 0.48, "for holes": 0.67}}}, "at_a_lower_density_in_r2SCAN": {"dopant_density_in_1e14_per_cm2": 0.65, "segregation_energy_eV": {"from the interior of NiSi": -0.68}, "electron_barrier_shift_eV": 0.0, "neighbours_at_the_interface": "6 Si at 2.43 to 2.57 Å and 3 Ni at 2.79 to 2.83 Å"}, "over_all_sorts_of_site_in_r2SCAN": {"lowest_sort": {"at the interface": "in place of Ni", "inside Si": "in place of Si", "inside NiSi": "in place of Ni"}, "segregation_energy_eV": {"from the interior of Si": -2.42, "from the interior of NiSi": -0.67}, "electron_barrier_shift_eV": 0.0}, "sites": [{"relaxed_in": "r2SCAN", "place": "the interior of Si", "sort": "in place of Si", "height_over_the_boundary_A": -15.9, "neighbours": "4 Si at 2.34 Å", "replaces_atom": 51, "counts_as_the_interface": false, "energy_eV": {"r2SCAN": 2.42}}, {"relaxed_in": "r2SCAN", "place": "the first atomic layer of NiSi", "sort": "in place of Ni", "height_over_the_boundary_A": 0.2, "neighbours": "6 Si at 2.43 to 2.57 Å and 3 Ni at 2.77 to 2.83 Å", "replaces_atom": 123, "counts_as_the_interface": true, "energy_eV": {"r2SCAN": 0.0, "HSE06": 0.0}, "electron_barrier_shift_eV": {"r2SCAN": 0.0, "HSE06": 0.02}}, {"relaxed_in": "r2SCAN", "place": "the fourth atomic layer of NiSi", "sort": "in place of Ni", "height_over_the_boundary_A": 2.9, "neighbours": "6 Si at 2.41 to 2.47 Å and 3 Ni at 2.72 to 2.87 Å", "replaces_atom": 115, "counts_as_the_interface": true, "energy_eV": {"r2SCAN": 0.39}, "electron_barrier_shift_eV": {"r2SCAN": 0.01}}, {"relaxed_in": "r2SCAN", "place": "the fourth atomic layer of NiSi", "sort": "in place of Ni", "height_over_the_boundary_A": 2.9, "neighbours": "6 Si at 2.40 to 2.55 Å and 4 Ni at 2.75 to 2.87 Å", "replaces_atom": 117, "counts_as_the_interface": true, "energy_eV": {"r2SCAN": 0.48}, "electron_barrier_shift_eV": {"r2SCAN": 0.01}}, {"relaxed_in": "r2SCAN", "place": "the fourth atomic layer of NiSi", "sort": "in place of Ni", "height_over_the_boundary_A": 3.1, "neighbours": "6 Si at 2.42 to 2.49 Å and 4 Ni at 2.52 to 2.88 Å", "replaces_atom": 127, "counts_as_the_interface": true, "energy_eV": {"r2SCAN": 0.72}, "electron_barrier_shift_eV": {"r2SCAN": 0.0}}, {"relaxed_in": "r2SCAN", "place": "the interior of NiSi", "sort": "in place of Ni", "height_over_the_boundary_A": 8.1, "neighbours": "6 Si at 2.37 to 2.51 Å and 4 Ni at 2.65 to 2.81 Å", "replaces_atom": 165, "counts_as_the_interface": false, "energy_eV": {"r2SCAN": 0.67, "HSE06": 0.62}}], "change_in_an_electrons_potential_energy": {"about": "In r²SCAN, with the dopant on that lowest site: the median over the other atoms in slices of 4 Å, against the deep atoms of Si.", "height_over_the_boundary_A": [-29, -26, -23, -19, -14, -10, -6, -2, 2, 6, 10, 14], "eV": [0.0, 0.0, 0.0, 0.0, 0.0, 0.0, 0.0, 0.03, 0.0, 0.0, 0.0, 0.0]}, "structures": {"about": "Cartesian positions in Å, both relaxed in r²SCAN. The doped one has the lowest site at the interface, and began from PET-MAD's relaxed structure. Atoms count from 1.", "cell": [[0.0, 6.6678, 0.0], [-11.5489, 0.0, 0.0], [0.0, 0.0, 59.4635]], "boundary_z": 37.25, "held_atoms": [1, 2, 8, 9, 15, 16, 22, 23, 29, 30, 36, 37, 43, 44, 45, 46, 47, 48, 172, 176, 177, 178, 188, 192, 193, 194, 204, 208, 209, 210, 220, 224, 225, 226], "clean": ["Si -1.926 3.336 7.995", "Si -0.001 4.447 8.755", "Si 0.000 4.446 11.110", "Si -9.624 5.557 11.896", "Si -9.624 5.556 14.252", "Si -7.699 -0.001 15.038", "Si -7.698 -0.002 17.395", "Si -3.851 0.001 7.995", "Si -1.926 1.113 8.755", "Si -1.925 1.112 11.109", "Si 0.000 2.223 11.896", "Si 0.001 2.222 14.252", "Si -9.623 3.333 15.038", "Si -9.623 3.333 17.395", "Si -9.625 3.336 7.995", "Si -7.700 4.447 8.755", "Si -7.699 4.446 11.110", "Si -5.774 5.557 11.896", "Si -5.774 5.556 14.252", "Si -3.849 -0.001 15.038", "Si -3.848 -0.001 17.395", "Si -0.001 0.001 7.995", "Si -9.625 1.113 8.754", "Si -9.624 1.112 11.109", "Si -7.699 2.223 11.896", "Si -7.699 2.222 14.253", "Si -5.774 3.333 15.038", "Si -5.773 3.333 17.395", "Si -5.776 3.336 7.995", "Si -3.851 4.446 8.755", "Si -3.850 4.446 11.110", "Si -1.925 5.557 11.896", "Si -1.924 5.556 14.253", "Si 0.001 -0.001 15.039", "Si 0.001 -0.001 17.396", "Si -7.700 0.001 7.995", "Si -5.776 1.113 8.754", "Si -5.775 1.112 11.109", "Si -3.850 2.223 11.896", "Si -3.849 2.222 14.252", "Si -1.924 3.333 15.038", "Si -1.923 3.332 17.395", "H -1.925 3.336 6.500", "H -3.851 0.001 6.500", "H -9.625 3.336 6.500", "H -0.001 0.001 6.500", "H -5.775 3.336 6.500", "H -7.700 0.001 6.500", "Si -5.773 1.109 18.181", "Si -5.772 1.109 20.538", "Si -3.848 2.220 21.323", "Si -3.848 2.220 23.680", "Si -1.922 3.327 24.465", "Si -1.921 3.324 26.821", "Si 0.000 4.438 27.602", "Si -0.004 4.434 29.955", "Si -9.640 5.555 30.729", "Si -7.698 4.443 18.182", "Si -7.697 4.443 20.540", "Si -5.771 5.554 21.324", "Si -5.770 5.553 23.682", "Si -3.845 -0.002 24.468", "Si -3.843 -0.001 26.825", "Si -1.919 1.106 27.626", "Si -1.918 1.105 29.992", "Si -11.525 2.216 30.754", "Si -1.923 1.110 18.182", "Si -1.922 1.109 20.540", "Si 0.003 2.220 21.324", "Si 0.005 2.219 23.682", "Si -9.619 3.332 24.468", "Si -9.617 3.333 26.825", "Si -7.693 4.440 27.626", "Si -7.692 4.438 29.992", "Si -5.751 5.550 30.754", "Si -3.848 4.444 18.181", "Si -3.847 4.443 20.538", "Si -1.922 5.553 21.325", "Si -1.921 5.552 23.683", "Si 0.003 -0.003 24.470", "Si 0.004 -0.003 26.828", "Si -9.615 1.109 27.602", "Si -9.611 1.109 29.956", "Si -7.690 2.209 30.774", "Si -9.622 1.110 18.181", "Si -9.621 1.109 20.538", "Si -7.697 2.220 21.325", "Si -7.696 2.219 23.683", "Si -5.772 3.331 24.470", "Si -5.771 3.331 26.828", "Si -3.840 4.443 27.602", "Si -3.836 4.443 29.956", "Si -1.916 5.542 30.774", "Si 0.001 4.443 18.181", "Si 0.002 4.443 20.538", "Si -9.623 5.554 21.323", "Si -9.622 5.554 23.680", "Si -7.696 6.661 24.465", "Si -7.695 6.658 26.821", "Si -5.774 1.105 27.602", "Si -5.779 1.100 29.955", "Si -3.865 2.221 30.729", "Si -5.723 5.563 33.114", "Si -3.809 0.041 33.926", "Si -3.752 0.102 36.298", "Si -1.905 5.570 33.146", "Si -11.536 0.029 33.949", "Si -0.270 6.629 36.321", "Si -9.557 1.092 36.722", "Si -3.871 2.226 33.078", "Si -1.921 3.293 33.814", "Si -2.035 2.797 36.078", "Si -0.111 4.288 36.748", "Ni -4.299 2.377 37.747", "Ni -4.572 5.535 40.180", "Ni -4.883 6.060 42.744", "Ni -4.939 2.685 40.264", "Si -5.640 4.165 38.643", "Si -2.778 2.322 39.476", "Si -3.789 4.122 41.840", "Si -6.638 5.790 41.185", "Ni -4.554 2.147 42.814", "Ni -7.732 4.339 37.552", "Ni -7.701 0.414 38.001", "Ni -7.431 3.785 40.186", "Ni -7.772 4.379 42.744", "Ni -7.734 1.077 40.351", "Si -8.592 2.424 38.637", "Si -5.672 0.736 39.204", "Si -6.658 2.459 41.898", "Si -9.557 4.107 41.176", "Ni -7.460 0.475 42.821", "Si -11.497 2.229 33.114", "Si -9.583 3.375 33.926", "Si -9.526 3.436 36.298", "Si -7.679 2.236 33.146", "Si -5.762 3.363 33.949", "Si -6.045 3.295 36.321", "Si -3.783 4.426 36.722", "Si -9.645 5.560 33.078", "Si -7.696 6.626 33.814", "Si -7.810 6.131 36.078", "Si -5.885 0.954 36.748", "Ni -10.074 5.711 37.747", "Ni -10.347 2.201 40.180", "Ni -10.658 2.727 42.744", "Ni -10.714 6.019 40.264", "Si -11.414 0.832 38.643", "Si -8.553 5.656 39.475", "Si -9.564 0.789 41.840", "Si -0.864 2.457 41.185", "Ni -10.329 5.480 42.814", "Ni -1.957 1.005 37.552", "Ni -1.926 3.748 38.001", "Ni -1.656 0.451 40.186", "Ni -1.997 1.046 42.744", "Ni -1.960 4.411 40.351", "Si -2.818 5.757 38.637", "Si -11.446 4.070 39.204", "Si -0.883 5.793 41.898", "Si -3.782 0.774 41.176", "Ni -1.685 3.809 42.821", "Ni -7.444 3.816 45.297", "Ni -7.772 4.391 47.810", "Ni -7.776 1.056 45.346", "Si -8.560 2.419 43.704", "Si -5.678 0.750 44.392", "Si -6.656 2.450 46.931", "Si -9.545 4.122 46.233", "Ni -7.448 0.480 47.877", "Ni -7.434 3.799 50.319", "Ni -7.769 4.382 52.898", "Ni -7.778 1.063 50.393", "Si -8.561 2.415 48.752", "Si -5.670 0.744 49.481", "Si -6.653 2.451 52.013", "Si -9.540 4.118 51.316", "Ni -7.439 0.478 52.964", "Ni -4.559 5.482 45.276", "Ni -4.886 6.061 47.808", "Ni -4.886 2.722 45.352", "Si -5.673 4.082 43.699", "Si -2.786 2.410 44.392", "Si -3.771 4.124 46.928", "Si -6.659 5.791 46.233", "Ni -4.556 2.151 47.876", "Ni -4.547 5.467 50.323", "Ni -4.881 6.049 52.898", "Ni -4.890 2.730 50.392", "Si -5.669 4.084 48.750", "Si -2.783 2.410 49.483", "Si -3.766 4.118 52.013", "Si -6.653 5.785 51.316", "Ni -4.552 2.145 52.964", "Ni -10.333 2.148 45.276", "Ni -10.661 2.727 47.808", "Ni -10.661 6.056 45.352", "Si -11.448 0.748 43.699", "Si -8.561 5.744 44.392", "Si -9.546 0.790 46.928", "Si -0.884 2.457 46.233", "Ni -10.331 5.485 47.876", "Ni -10.322 2.133 50.323", "Ni -10.656 2.715 52.898", "Ni -10.665 6.064 50.392", "Si -11.443 0.750 48.750", "Si -8.557 5.744 49.483", "Si -9.540 0.784 52.013", "Si -0.879 2.451 51.316", "Ni -10.326 5.479 52.964", "Ni -1.670 0.482 45.297", "Ni -1.997 1.058 47.810", "Ni -2.001 4.390 45.346", "Si -2.786 5.753 43.704", "Si -11.452 4.084 44.392", "Si -0.882 5.784 46.931", "Si -3.770 0.788 46.233", "Ni -1.674 3.814 47.878", "Ni -1.659 0.465 50.319", "Ni -1.994 1.048 52.898", "Ni -2.004 4.397 50.393", "Si -2.786 5.749 48.752", "Si -11.445 4.078 49.481", "Si -0.879 5.785 52.013", "Si -3.766 0.784 51.316", "Ni -1.665 3.812 52.964"], "doped": ["Si -1.926 3.336 7.898", "Si -0.001 4.447 8.659", "Si 0.004 4.444 11.014", "Si -9.619 5.554 11.801", "Si -9.615 5.552 14.158", "Si -7.689 -0.006 14.945", "Si -7.685 -0.008 17.302", "Si -3.851 0.001 7.899", "Si -1.926 1.113 8.658", "Si -1.920 1.110 11.013", "Si 0.005 2.220 11.801", "Si 0.009 2.218 14.158", "Si -9.614 3.329 14.944", "Si -9.610 3.326 17.302", "Si -9.625 3.336 7.898", "Si -7.700 4.447 8.659", "Si -7.695 4.444 11.014", "Si -5.769 5.554 11.801", "Si -5.765 5.552 14.158", "Si -3.840 -0.005 14.945", "Si -3.835 -0.008 17.303", "Si -0.001 0.001 7.898", "Si -9.625 1.113 8.658", "Si -9.620 1.110 11.013", "Si -7.694 2.220 11.801", "Si -7.690 2.218 14.158", "Si -5.765 3.328 14.945", "Si -5.760 3.326 17.302", "Si -5.775 3.336 7.898", "Si -3.851 4.446 8.659", "Si -3.845 4.443 11.014", "Si -1.920 5.554 11.801", "Si -1.916 5.552 14.158", "Si 0.010 -0.005 14.945", "Si 0.014 -0.008 17.303", "Si -7.700 0.001 7.899", "Si -5.776 1.113 8.658", "Si -5.770 1.110 11.013", "Si -3.845 2.220 11.801", "Si -3.840 2.218 14.158", "Si -1.915 3.328 14.944", "Si -1.911 3.326 17.302", "H -1.925 3.336 6.403", "H -3.851 0.001 6.404", "H -9.625 3.336 6.403", "H -0.001 0.001 6.403", "H -5.775 3.336 6.403", "H -7.700 0.001 6.404", "Si -5.760 1.103 18.089", "Si -5.755 1.100 20.447", "Si -3.831 2.211 21.233", "Si -3.827 2.209 23.591", "Si -1.899 3.315 24.375", "Si -1.894 3.309 26.732", "Si 0.025 4.425 27.519", "Si 0.023 4.418 29.876", "Si -9.613 5.542 30.654", "Si -7.684 4.436 18.089", "Si -7.680 4.434 20.447", "Si -5.754 5.545 21.233", "Si -5.749 5.542 23.591", "Si -3.823 -0.014 24.376", "Si -3.818 -0.016 26.734", "Si -1.894 1.089 27.535", "Si -1.891 1.083 29.900", "Si -11.506 2.196 30.667", "Si -1.910 1.103 18.090", "Si -1.905 1.100 20.448", "Si 0.021 2.211 21.233", "Si 0.027 2.208 23.591", "Si -9.598 3.321 24.380", "Si -9.593 3.320 26.739", "Si -7.669 4.431 27.536", "Si -7.664 4.432 29.901", "Si -5.714 5.533 30.661", "Si -3.835 4.437 18.089", "Si -3.830 4.434 20.446", "Si -1.905 5.544 21.234", "Si -1.900 5.541 23.592", "Si 0.024 -0.015 24.379", "Si 0.028 -0.018 26.738", "Si -9.592 1.095 27.515", "Si -9.588 1.093 29.870", "Si -7.663 2.201 30.669", "Si -9.609 1.103 18.089", "Si -9.604 1.100 20.447", "Si -7.679 2.211 21.235", "Si -7.675 2.209 23.593", "Si -5.750 3.321 24.382", "Si -5.745 3.319 26.742", "Si -3.811 4.429 27.514", "Si -3.801 4.425 29.868", "Si -1.886 5.526 30.702", "Si 0.015 4.436 18.088", "Si 0.019 4.434 20.446", "Si -9.605 5.545 21.232", "Si -9.601 5.542 23.590", "Si -7.675 6.651 24.375", "Si -7.671 6.648 26.731", "Si -5.748 1.091 27.513", "Si -5.747 1.086 29.867", "Si -3.830 2.203 30.643", "Si -5.676 5.539 33.019", "Si -3.774 0.022 33.860", "Si -3.712 0.080 36.242", "Si -1.870 5.550 33.080", "Si -11.508 0.012 33.901", "Si -0.254 6.631 36.292", "Si -9.531 1.051 36.669", "Si -3.833 2.203 32.993", "Si -1.894 3.273 33.756", "Si -2.013 2.803 36.035", "Si -0.109 4.289 36.725", "Ni -4.282 2.397 37.739", "Ni -4.558 5.556 40.180", "Ni -4.889 6.067 42.738", "Ni -4.935 2.707 40.259", "Si -5.569 4.192 38.630", "Si -2.775 2.322 39.463", "Si -3.788 4.133 41.836", "Si -6.640 5.798 41.167", "Ni -4.560 2.157 42.814", "Pt -7.734 4.366 37.447", "Ni -7.673 0.419 37.978", "Ni -7.444 3.795 40.185", "Ni -7.774 4.387 42.735", "Ni -7.737 1.087 40.346", "Si -8.612 2.373 38.621", "Si -5.668 0.761 39.192", "Si -6.660 2.470 41.885", "Si -9.563 4.108 41.169", "Ni -7.460 0.481 42.813", "Si -11.484 2.201 33.026", "Si -9.570 3.343 33.816", "Si -9.595 3.362 36.173", "Si -7.653 2.226 33.033", "Si -5.730 3.332 33.842", "Si -5.948 3.270 36.208", "Si -3.766 4.415 36.657", "Si -9.620 5.545 33.009", "Si -7.647 6.620 33.676", "Si -7.704 6.299 35.952", "Si -5.819 0.958 36.726", "Ni -10.173 5.757 37.809", "Ni -10.356 2.200 40.165", "Ni -10.663 2.729 42.733", "Ni -10.739 6.021 40.286", "Si -11.471 0.826 38.665", "Si -8.581 5.696 39.475", "Si -9.567 0.793 41.834", "Si -0.873 2.447 41.179", "Ni -10.334 5.483 42.807", "Ni -1.957 1.005 37.517", "Ni -1.930 3.731 37.972", "Ni -1.692 0.434 40.188", "Ni -2.003 1.048 42.750", "Ni -1.958 4.410 40.333", "Si -2.820 5.744 38.602", "Si -11.451 4.070 39.179", "Si -0.898 5.792 41.902", "Si -3.792 0.796 41.181", "Ni -1.691 3.807 42.816", "Ni -7.447 3.819 45.290", "Ni -7.775 4.394 47.808", "Ni -7.779 1.060 45.340", "Si -8.564 2.425 43.697", "Si -5.681 0.754 44.389", "Si -6.661 2.452 46.927", "Si -9.547 4.125 46.229", "Ni -7.452 0.481 47.875", "Ni -7.434 3.800 50.319", "Ni -7.768 4.382 52.898", "Ni -7.779 1.064 50.392", "Si -8.561 2.417 48.751", "Si -5.672 0.745 49.479", "Si -6.653 2.451 52.013", "Si -9.540 4.118 51.316", "Ni -7.439 0.478 52.964", "Ni -4.564 5.484 45.273", "Ni -4.890 6.061 47.807", "Ni -4.890 2.727 45.349", "Si -5.678 4.089 43.694", "Si -2.791 2.414 44.394", "Si -3.775 4.126 46.927", "Si -6.663 5.793 46.230", "Ni -4.561 2.152 47.874", "Ni -4.548 5.467 50.323", "Ni -4.881 6.049 52.898", "Ni -4.891 2.731 50.391", "Si -5.672 4.084 48.749", "Si -2.784 2.411 49.480", "Si -3.766 4.118 52.013", "Si -6.653 5.785 51.316", "Ni -4.552 2.145 52.964", "Ni -10.337 2.150 45.273", "Ni -10.660 2.730 47.808", "Ni -10.663 6.058 45.346", "Si -11.452 0.752 43.696", "Si -8.564 5.748 44.385", "Si -9.549 0.792 46.924", "Si -0.884 2.461 46.232", "Ni -10.331 5.487 47.873", "Ni -10.321 2.134 50.323", "Ni -10.656 2.715 52.898", "Ni -10.666 6.065 50.391", "Si -11.443 0.752 48.749", "Si -8.558 5.745 49.483", "Si -9.540 0.784 52.013", "Si -0.879 2.451 51.316", "Ni -10.326 5.479 52.964", "Ni -1.675 0.486 45.298", "Ni -1.998 1.059 47.807", "Ni -2.004 4.392 45.346", "Si -2.792 5.754 43.704", "Si -11.455 4.085 44.385", "Si -0.883 5.786 46.929", "Si -3.776 0.790 46.234", "Ni -1.675 3.817 47.876", "Ni -1.659 0.466 50.317", "Ni -1.994 1.048 52.898", "Ni -2.005 4.398 50.391", "Si -2.789 5.750 48.750", "Si -11.445 4.080 49.480", "Si -0.879 5.785 52.013", "Si -3.766 0.784 51.316", "Ni -1.665 3.812 52.964"]}, "run_times": ["r²SCAN relaxation in our DFT code, 16 runs (226 to 227 atoms): 316 to 891 s each on 16 vCPUs (AMD EPYC).", "search of the dopant's sites with the learned potential PET-MAD (226 atoms): 605 s on 16 vCPUs (Intel Xeon).", "r²SCAN single point in our DFT code, 15 runs (2 to 226 atoms): 3 to 868 s each on 16 vCPUs (AMD EPYC).", "run in our DFT code that needed a larger machine (226 atoms): 943 s on 16 vCPUs (AMD EPYC).", "r²SCAN single point in our DFT code, 4 runs (226 to 452 atoms): 353 to 1,662 s each on 32 vCPUs (AMD EPYC, Intel Xeon).", "r²SCAN relaxation in our DFT code, 4 runs (226 to 452 atoms): 654 to 1,500 s each on 32 vCPUs (AMD EPYC).", "HSE06 single point in our DFT code, 3 runs (226 atoms): 441 to 523 s each on 32 vCPUs (AMD EPYC).", "HSE06 single point in our DFT code, 3 runs (226 atoms): 401 to 476 s each on 16 vCPUs (AMD EPYC).", "r²SCAN band edges of a bulk crystal in our DFT code, 2 runs (2 atoms): 5 s each on 16 vCPUs (AMD EPYC).", "HSE06 band edges of a bulk crystal in our DFT code (2 atoms): 7 s on 16 vCPUs (AMD EPYC)."]}